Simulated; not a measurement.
{"formula": "TbGa3", "space_group": "P6_3/mmc", "property": "Bader charges", "method": {"name": "r²SCAN, with Bader's analysis of the density", "program": "our DFT code", "known_error": "In our tests on ten compounds of lanthanides with 4f in the core, our DFT code's charge on the lanthanide was 0.03 to 0.08 e higher than VASP's, and no other element's differed by more."}, "notes": ["A Bader charge is not an oxidation state: in a salt it's usually smaller, and in an alloy it also counts how the atoms share the space.", "Our own script averages the atoms' charges, and gives any maximum of the density on a bond between two like atoms of a non-metal or metalloid to those atoms.", "Electrons between the atoms, as in an electride, count as an atom's unless the density has a maximum there.", "The remaining notes are on the crystal's structure and ground state.", "Tb is calculated as trivalent, with its 4f electrons held in the core, so their moment and levels are left out. Its PAW file is pslibrary's, regenerated with an added f projector that was set by agreement with VASP."], "values": {"mean_charges_e": {"Tb": 1.45, "Ga": -0.48}, "mean_basin_volumes_Å3": {"Tb": 17.8, "Ga": 19.6}}, "structure": {"cell": {"a": 6.286, "c": 4.478}, "sites": [["Tb", "2c", "1/3", "2/3", 0.25], ["Ga", "6h", 0.8552, 0.7104, 0.25]], "relaxed_in": "r²SCAN", "starting_structure": "a calculated one from the Materials Project"}, "ground_state": {"method": "r²SCAN", "program": "our DFT code", "energy_above_hull_meV_per_atom": 0, "magnetic_order_without_4f_moments": "none"}, "run_times": {"this_property": ["Our DFT code, r²SCAN single point with Bader charges (8 atoms, 704 k-points): 16 s on 4 vCPUs (AMD EPYC)."]}}